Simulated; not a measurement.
{"step": "Ru(dmpd)* → Ru(CH3C(CH)CHC(CH2)CH3)* + H*", "abbreviations": {"dmpd": "2,4-dimethylpentadienyl, C7H11"}, "face": "Ru(0001)", "about": "Part of a network of reactions for the thermal atomic layer deposition of Ru on itself. The slab was cut from the crystal at rev-vdW-DF2's lattice (a = 2.711, c = 4.276 Å), and is 6.4 Å thick, with its lowest 50% of atoms held. In rev-vdW-DF2's tests of this slab with Cl, CO and an adatom, a finer k-mesh than the energies' moved an energy of adsorption by up to 0.01 eV (0.5%), a wider cell (where the site was the same) by 0.01 eV (0.6%), and more held layers by 0.07 eV (3.3%), where the percentages are of those energies' mean size.", "method": "Plane-wave PAW DFT in our DFT code. rev-vdW-DF2 made the structures and vibrations, from starts that learned potentials proposed, and r²SCAN+rVV10, optB88-vdW and RPBE are single points on those structures. optB88-vdW is close kin to rev-vdW-DF2, so their agreement shows little, and RPBE has no dispersion, so it binds large fragments too weakly. A star marks what is adsorbed. Each fragment is alone in its cell on a clean face, where a film that grows is crowded and rough. Energies are electronic, with no zero-point energy unless they say so. The slab is Ru64, with its lowest 32 atoms held, in a cell of 1.02 nm² by 25 Å, with a dipole correction. Its k-mesh is 2×2 shifted for structures and 3×3 shifted for energies, which are extrapolated from a Gaussian smearing of 0.2 eV. Each energy had a search for lower electronic states. rev-vdW-DF2's also tested for a magnet, and the other methods have spin only where it found one. Wavenumbers are with the slab held still, so by the reduced mass the stretch of a bond to one of its atoms is too low, by up to about half where that atom is much the lighter. Reactants and products are each at their lowest found, and apart, from runs that aren't among those timed here. Atoms count as bonded within 1.22 times the sum of their covalent radii plus 0.1 Å, and hollows of different stacking aren't told apart.", "search": "The learned potential PET-MAD began 18 scans and 40 guesses with the bonds half made, and refined the lowest, which it also tried at 24 other places. Another learned potential climbed from 32 copies of the lowest tops. DFT tried 3 of the lowest paths, and a lower one may exist. Moves between sites and conformers are taken to be faster than the step. One calculator jumped between all these structures, which is the likely cause of any warning on its trajectory's energy.", "known_errors": ["Against 15 barriers of small molecules on Ru, Rh, Ir and NiAl, derived from measurements (three are those of functionals that match molecular beams, one of them RPBE), the mean absolute error was 0.41 eV (46% of the mean size) in rev-vdW-DF2, 0.50 (55%) in r²SCAN+rVV10, 0.35 (39%) in optB88-vdW and 0.16 (18%) in RPBE. On average rev-vdW-DF2 put the 7 from the gas 0.56 eV (77%) too low, the 5 splittings on the surface 0.29 eV (31%) too low and the 3 recombinations 0.28 eV (22%) too high. In rev-vdW-DF2, 29 differences between them of over 0.2 eV (0.87 on average) were 58% off, and 86% had the right sign. So rev-vdW-DF2 missed our pass mark (0.2 eV and 25%, with differences under 50% off and 85% right in sign). RPBE met it. Trends between faces are barely tested. No measured case had a halogen, a precursor or a large ligand, or was on Mo or a silicide.", "In all 26 whole reactions that were checked against tabulated enthalpies (of metal halides, carbonyls and RuO₄), all four methods put the way from the gaseous precursor to the film too far uphill, by a mean 1.6 to 1.9 eV a molecule (47% to 57% of the mean size). Their spread doesn't show this error, and how it's shared among the steps is unknown.", "A random 162 steps were searched again on PET-MAD alone, about three times as hard and from another seed. In rev-vdW-DF2 its top was over 0.1 eV lower (about 14% of a typical barrier) in 24, and that much higher in 11. Only 10 of the lower ones were converged saddles that lead to the products, and those were at most 0.5 eV lower.", "As a test of the program alone, VASP made r²SCAN+rVV10 single points on the same structures for 1099 steps of smaller fragments without spin. Its barriers differed from our DFT code's by a mean 0.004 eV (0.6% of their mean size), and by at most 0.03."], "outcome": "The top is a saddle that was converged on DFT's forces, with a negative curvature along its mode. DFT relaxations from its two sides gave the structures before and after it. Those could stop at 0.05 eV/Å, so either may be a shelf and no true minimum.", "top_above_the_reactants_eV": {"rev-vdW-DF2": 0.4, "r²SCAN+rVV10": 0.42, "optB88-vdW": 0.48, "RPBE": 0.68, "range": "0.28 eV, 57% of their mean size (0.08 eV without RPBE)"}, "reaction_energy_eV": {"rev-vdW-DF2": -0.36, "r²SCAN+rVV10": -0.34, "optB88-vdW": -0.3, "RPBE": -0.18, "range": "0.18 eV, 61% of their mean size (0.06 eV without RPBE)", "signs": "agree"}, "rates": {"about": "By transition-state theory, at kT/h over the highest in free energy of the top and the two sides, with no tunnelling, diffusion or count of equivalent paths. Where two fragments meet, a constant is per site, and is to be multiplied by both coverages. The adsorbate's atoms vibrate harmonically on a rigid slab, with imaginary modes and those under 50 cm⁻¹ raised to that, which understates the entropy of what is loosely bound.", "°C": [200, 300, 400], "forward": {"rev-vdW-DF2_zero_point_change_to_the_top_eV": -0.17, "rev-vdW-DF2_prefactor_over_the_top_at_300_°C_per_s": "5.9e+12", "log10_rate_constant_per_s": {"rev-vdW-DF2": [10.2, 10.7, 11.1], "r²SCAN+rVV10": [10.0, 10.6, 11.0], "optB88-vdW": [9.3, 10.0, 10.5], "RPBE": [7.2, 8.3, 9.0], "range": [3.0, 2.4, 2.1], "range_without_RPBE": [0.9, 0.7, 0.6]}}, "backward": {"rev-vdW-DF2_zero_point_change_to_the_top_eV": -0.02, "rev-vdW-DF2_prefactor_over_the_top_at_300_°C_per_s": "1.1e+13", "log10_rate_constant_per_s": {"rev-vdW-DF2": [5.1, 6.5, 7.5], "r²SCAN+rVV10": [5.1, 6.5, 7.5], "optB88-vdW": [4.8, 6.3, 7.3], "RPBE": [4.0, 5.6, 6.7], "range": [1.1, 0.9, 0.8], "range_without_RPBE": [0.3, 0.2, 0.2]}}}, "in_rev-vdW-DF2": {"apart": {"Ru(dmpd)*": "Ru to 4 Ru; C to 1 Ru; C to 3 Ru", "Ru(CH3C(CH)CHC(CH2)CH3)*": "Ru to 3 Ru; C to 3 Ru; C to 1 Ru (×2)", "H*": "H to 3 Ru"}, "along_the_path": {"before": {"eV_against_the_top_on_the_structures_mesh": -0.31, "parting_C13–H14_Å": 1.15, "bonded": "Ru to 4 Ru; C to 1 Ru (×3); C to 2 Ru; H to 1 Ru"}, "top": {"eV_against_the_top_on_the_structures_mesh": 0.0, "parting_C13–H14_Å": 1.57, "bonded": "Ru to 4 Ru; C to 1 Ru (×3); C to 3 Ru; H to 1 Ru"}, "after": {"eV_against_the_top_on_the_structures_mesh": -0.58, "parting_C13–H14_Å": 2.73, "bonded": "Ru to 4 Ru; C to 1 Ru (×3); C to 3 Ru; H to 3 Ru"}}, "at_the_top": {"bonds_to_the_slab_Å": {"Ru1–Ru(s)": [2.28, 2.37, 2.74, 3.0], "C5–Ru(s)": [2.5], "C10–Ru(s)": [2.22], "C12–Ru(s)": [2.19], "C13–Ru(s)": [2.08, 2.19, 2.41], "H14–Ru(s)": [1.67]}, "own_bonds_Å": {"Ru1–C2": 2.13, "C2–C5": 1.44, "C5–C6": 1.51, "C5–C10": 1.45, "C10–C12": 1.49, "C12–C13": 1.44, "C12–C16": 1.51}, "bader_charge_e": -0.53, "bader_charges_e": {"Ru1": 0.11, "C2": -0.18, "C5": -0.06, "C6": 0.02, "C10": -0.14, "C12": -0.06, "C13": -0.33, "C16": 0.03}, "work_function_eV": {"clean": 5.3, "with_it": 4.06}, "d_band_centre_of_the_bonded_atoms_when_clean_eV": -1.46, "largest_move_of_a_slab_atom_Å": 0.21, "wavenumbers_cm-1": "814i 65 84 99 135 138 163 186 210 222 227 241 279 341 365 372 410 457 471 521 563 622 643 763 839 868 887 941 945 961 1000 1004 1018 1070 1170 1205 1288 1309 1340 1348 1352 1398 1407 1418 1421 1426 1818 2680 2705 2855 2902 2925 2937 2966 2998 3012 3043", "structure_Å": "Ru1 0.00 0.00 1.75; C2 -0.42 -1.48 3.22; H3 -1.50 -1.69 3.23; H4 -0.05 -1.01 4.14; C5 0.45 -2.50 2.68; C6 1.89 -2.45 3.14; H7 1.97 -2.95 4.12; H8 2.26 -1.42 3.24; H9 2.57 -2.99 2.45; C10 0.04 -3.76 2.07; H11 0.88 -4.50 2.18; C12 -1.24 -4.49 2.17; C13 -2.48 -4.01 1.59; H14 -2.81 -2.48 1.75; H15 -3.39 -4.45 2.08; C16 -1.29 -5.60 3.20; H17 -0.40 -6.24 3.13; H18 -2.18 -6.24 3.06; H19 -1.32 -5.17 4.22; Ru(s) 0.13 -2.57 0.20; Ru(s) -1.43 -0.29 0.00; Ru(s) 1.59 -0.31 0.01; Ru(s) 0.07 2.16 0.07; Ru(s) -1.29 -4.98 0.03; Ru(s) -2.67 -2.58 0.09; Ru(s) -4.02 -4.99 0.03"}}, "run_times": ["a search for a fragment's poses with the learned potential PET-MAD (83 atoms): 291 s on 16 vCPUs (AMD EPYC).", "a search for a step's saddles with the learned potential PET-MAD (83 atoms): 527 s on 16 vCPUs (AMD EPYC).", "rev-vdW-DF2 search for a saddle and its ends in our DFT code, with the learned potential PET-MAD choosing the steps (83 atoms): 923 s on 16 vCPUs (AMD EPYC).", "rev-vdW-DF2 relaxation of a slab in our DFT code (64 atoms): 29 s on 16 vCPUs (AMD EPYC).", "rev-vdW-DF2 single point on a slab in our DFT code, with a search for lower electronic states, 3 runs (64 to 83 atoms): 18 to 319 s each on 16 vCPUs (AMD EPYC).", "r²SCAN+rVV10 single point on a slab in our DFT code, with a search for lower electronic states, 2 runs (64 to 83 atoms): 115 to 233 s each on 16 vCPUs (AMD EPYC).", "optB88-vdW single point on a slab in our DFT code, with a search for lower electronic states, 2 runs (64 to 83 atoms): 35 to 56 s each on 16 vCPUs (AMD EPYC).", "RPBE single point on a slab in our DFT code, with a search for lower electronic states, 2 runs (64 to 83 atoms): 31 to 42 s each on 16 vCPUs (AMD EPYC).", "searches for saddles and their ends with a learned potential, and not DFT (83 atoms): 18 s on one shared H100.", "rev-vdW-DF2 force constants of an adsorbate by finite differences in our DFT code, 4 runs (83 atoms): 324 to 523 s each on 16 vCPUs (AMD EPYC)."]}